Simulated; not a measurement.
{"formula": "BiMg2RhO6", "space_group": "R3", "property": "band gap under pressure", "method": {"name": "r²SCAN, from cells of slightly less and more volume with the shape and atoms relaxed, at 0 K", "program": "dft", "known_error": "In our tests of r²SCAN on nine mostly stiff crystals without moments, the gap's dE/d ln V was on average 1.0 eV from the measured one and its dE/dP 7 meV per GPa, though a soft crystal's error per GPa can be many times that."}, "notes": ["The slopes leave out spin–orbit coupling, which can change them."], "caution": "The crystal's structure or ground state is in some doubt; see the notes after the results.", "values": {"gap_slope_with_pressure_meV_per_GPa": 16.1, "gap_slope_with_log_volume_eV": -2.58, "least_direct_gap_slope_with_log_volume_eV": -2.44, "hydrostatic_bulk_modulus_GPa": 160}, "structure": {"cell": {"a": 5.263, "c": 14.082}, "sites": [["Bi", "3a", 0, 0, 0], ["Mg", "3a", 0, 0, 0.207], ["Mg", "3a", 0, 0, 0.7147], ["Rh", "3a", 0, 0, 0.5099], ["O", "9b", 0.0085, 0.6958, 0.1076], ["O", "9b", 0.0519, 0.3679, 0.271]], "relaxed_in": "r²SCAN", "starting_structure": "a calculated one from the Alexandria database"}, "ground_state": {"method": "r²SCAN", "program": "dft", "energy_above_hull_meV_per_atom": 63, "band_gap_eV": 0.14, "band_gap_with_spin_orbit_eV": 0.14, "magnetic_order": "none"}, "notes_on_the_results": {"notes": ["With 1% less and more volume (steps of 0.01 in ln V), and the shape and atoms relaxed, the pressure changes by +1.64 and −1.57 GPa, which is a bulk modulus of 160 GPa. Each 1% of volume changes a by 0.30% and c by 0.40%.", "The r²SCAN gap changes by +26 meV when squeezed and by −26 meV when stretched, so dE/d ln V is −2.58 eV and dE/dP is 16.1 meV per GPa.", "The least direct gap changes by +24 meV when squeezed and by −25 meV when stretched, so its dE/d ln V is −2.44 eV and its dE/dP is 15.3 meV per GPa.", "The remaining notes are on the crystal's structure and ground state.", "In r²SCAN, a gap as narrow as this crystal's is often half the real one, or less."]}, "run_times": {"this_property": ["r²SCAN relaxation in a fixed cell, 5 runs (10 atoms, 7×7×7 k-mesh): from 7 s (1 step) to 13 s (5 steps) on 16 vCPUs (AMD EPYC), summing to 50 s.", "r²SCAN single point with band energies, 3 runs (10 atoms, 6×6×6 k-mesh, bands at 174 k-points): 9 to 10 s each on 16 vCPUs (AMD EPYC), summing to 29 s.", "Together these used 21 vCPU-minutes."]}}